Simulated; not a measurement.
{"formula": "Sr3CaV4O12", "space_group": "P2/m", "property": "band gap", "method": {"name": "HSE06, without phonons or spin–orbit coupling", "program": "dft", "known_error": "In our tests on seven magnetic oxides of Ti or V, HSE06's gap was 0.9 to 2.2 eV wider than the measured one."}, "notes": ["HSE06 can hold up moments and open a false gap in a compound that is really a metal, as many with one d electron or a mixed valence are.", "The remaining notes are on the crystal's structure and ground state.", "r²SCAN+U can choose the wrong magnetic order, or give one to a crystal that really has none.", "A U can give moments to a compound with one d electron that really has none, as it does the metal SrVO₃, and VO₂, whose ions really pair."], "structure": {"cell": {"a": 5.358, "b": 3.936, "c": 10.757, "beta": 90.27}, "sites": [["Sr", "1a", 0, 0, 0], ["Sr", "2m", 0.4981, 0, 0.7497], ["Ca", "1c", 0, 0, 0.5], ["V", "1e", 0.5, 0.5, 0], ["V", "1h", 0.5, 0.5, 0.5], ["V", "2n", -0.0022, 0.5, 0.7462], ["O", "1d", 0.5, 0, 0], ["O", "1g", 0.5, 0, 0.5], ["O", "2m", -0.0006, 0, 0.7431], ["O", "2n", 0.2544, 0.5, 0.8605], ["O", "2n", 0.2718, 0.5, 0.359], ["O", "2n", 0.2254, 0.5, 0.6041], ["O", "2n", 0.2437, 0.5, 0.1125]], "relaxed_in": "r²SCAN+U (U = 1 eV on V)", "starting_structure": "a calculated one from the Materials Project"}, "values": {"band_gap_eV": 1.51, "gap_type": null, "least_direct_gap_eV": null, "sizes_of_the_largest_moments_within_atomic_spheres_μB": {"V": 0.75}}, "ground_state": {"method": "r²SCAN+U", "program": "dft", "energy_above_hull_meV_per_atom": 32, "band_gap_eV": 0.13, "magnetic_order": "antiferromagnetic"}, "notes_on_the_results": {"notes": ["Whether the gap is direct is left open, since the calculated cell, of 40 atoms, is nearly 8 copies of a smaller one, whose bands it folds together."]}, "run_times": {"this_property": ["HSE06 single point with band energies, 2 runs (40 atoms, 16 k-points, spin-polarised): 1.7 min (bands at 6 k-points) and 1.8 min (bands at 5 k-points) on 16 vCPUs (AMD EPYC)."]}}